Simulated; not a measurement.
{"formula": "CaZn2P2", "space_group": "P-3m1", "property": "relaxed structure and ground state", "method": {"name": "PBEsol", "program": "VASP 6.6.1", "in_general": "The crystal is relaxed with density functional theory in VASP, a plane-wave PAW code, using PBEsol, a GGA functional, with spin. DFT starts from a learned potential's guess (PET-MAD or PET-OMat) where that lies near the starting structure, and from the starting structure too where the guess goes far. A few collinear magnetic orders are tried wherever a moment survives, and the relaxation keeps the starting symmetry unless such an order lowers it. All this is at 0 K, for perfectly ordered crystals, without zero-point energy, spin–orbit coupling, a Hubbard U or long-range dispersion forces. VASP gives the energies, forces and stresses, and our own optimiser moves the atoms and the cell, with the stress corrected for the finite cutoff."}, "values": {"volume_Å3_per_atom": 18.47, "density_g_per_cm3": 4.19, "formation_energy_eV_per_atom": -0.723, "band_gap_eV": 0.72, "least_direct_gap_eV": 1.01, "magnetic_order": "none"}, "structure": {"cell": {"a": 3.984, "c": 6.719}, "sites": [["Ca", "1a", 0, 0, 0], ["Zn", "2d", "1/3", "2/3", 0.3666], ["P", "2d", "1/3", "2/3", 0.7388]], "relaxed_in": "PBEsol", "starting_structure": "a measured one from the Crystallography Open Database", "before_relaxation": {"space_group": "P-3m1", "cell": {"a": 4.038, "c": 6.836}, "sites": [["Ca", "1a", 0, 0, 0], ["Zn", "2d", "1/3", "2/3", 0.3682], ["P", "2d", "1/3", "2/3", 0.7394]]}}, "measured": ["Measured at an unlisted temperature: a = 4.038 Å and c = 6.836 Å (Zeitschrift für Naturforschung B 32, 753, 1977; COD 7221217). The relaxed volume is 4.3% smaller. In the measured cell, the relaxed fractional coordinates put every atom within 0.02 Å of its measured place."], "notes_on_the_results": {"notes": ["Relaxed CaZn₂P₂: space group P-3m1, 5 atoms in the primitive cell, 18.47 Å³ per atom, 4.19 g/cm³", "Neighbours: Ca has 6 P at 2.89 Å [CaP₆ octahedron]. Zn has 4 P (3 at 2.41 and 1 at 2.50 Å) and 3 Zn at 2.92 Å [ZnP₄ tetrahedron]. P has 4 Zn (3 at 2.41 and 1 at 2.50 Å) and 3 Ca at 2.89 Å. The shortest Ca–Zn distance is 3.37 Å and Ca–Ca 3.98 Å.", "Formation energy: −0.723 eV per atom, from fcc Ca (space group Fm-3m), hcp Zn (space group P6_3/mmc) and black P (space group Cmce; measured enthalpies usually start from red P or else from white P, which lies higher).", "Magnetism: no moments survive from a start with parallel spins.", "Band gap (PBEsol): 0.72 eV, indirect, from Γ to M. The least direct gap is 1.01 eV, at Γ."]}, "run_times": {"this_calculation": ["VASP, PBEsol single point, 3 runs (5 atoms): from 11 s (288 k-points) to 14 s (243 k-points) on 16 vCPUs, summing to 38 s.", "The learned potential PET-OMat, finite-difference Hessian to precondition DFT's relaxation (5 atoms): 10 s on 4 vCPUs (Intel Xeon).", "VASP, PBEsol relaxation (5 atoms, 144 k-points, 3 steps): 45 s on 16 vCPUs (AMD EPYC).", "VASP, PBEsol single point with band energies (5 atoms, 243 k-points, bands at 171 k-points): 21 s on 16 vCPUs (AMD EPYC).", "Together these used 28 vCPU-minutes."]}}